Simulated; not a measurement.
{"formula": "Cu2PdF6", "space_group": "C2/c", "property": "phonon spectrum", "method": {"name": "harmonic phonons by finite displacements in r²SCAN", "program": "Our DFT code for the forces and phonopy 4.13 for the interpolation, with our own scripts for the force constants and sums", "known_error": "In our tests of r²SCAN, 11 of 136 crystals with a measured structure had an imaginary mode, and in 7 crystals whose lowest mode was at 20i to 73i cm⁻¹, VASP's lay within 9 cm⁻¹ of it."}, "notes": ["The force constants are from frozen waves at 6 distinct wavevectors, on a superlattice that is at least 11 Å across.", "The LO–TO splitting is from Born charges and ε∞ found by perturbation theory in our DFT code with PBEsol+U, on the crystal as relaxed in PBEsol+U, with a U of 7 eV on Cu, so the longitudinal modes and the highest frequency are less sure than the rest.", "The optical frequencies at Γ are without the shift of the longitudinal modes.", "The zone's boundary is listed only where a wave doubles the cell.", "The dispersion's lines are in the reciprocal axes of the conventional cell, and run from Γ up to the wave that doubles the primitive cell. A point with * is interpolated, which is least sure for the lowest branches, and can make a real mode imaginary. At ζ = 0 the longitudinal modes have their shift for that direction.", "A negative frequency is an imaginary one.", "Wavevectors q are in the reciprocal axes of the conventional cell.", "The remaining notes are on the crystal's structure and ground state.", "r²SCAN can choose the wrong magnetic order, or give one to a crystal that really has none."], "caution": "Some of these results are doubtful; see the notes after them.", "structure": {"cell": {"a": 8.467, "b": 9.845, "c": 5.902, "beta": 102.14}, "sites": [["Cu", "8f", 0.1377, 0.0868, 0.115], ["Pd", "4e", 0, 0.4057, 0.25], ["F", "8f", 0.0882, 0.0976, 0.5247], ["F", "8f", 0.1553, 0.45, 0.705], ["F", "8f", 0.158, 0.2734, 0.1722]], "relaxed_in": "r²SCAN", "starting_structure": "a calculated one from the Alexandria database"}, "values": {"has_imaginary_modes": true, "most_imaginary_frequency_cm-1": -28, "most_imaginary_at": "q = (1, 0, 0)", "highest_frequency_cm-1": 575, "optical_frequencies_at_gamma_cm-1": [51, 55, 79, 84, 84, 101, 103, 105, 112, 117, 122, 123, 132, 141, 145, 151, 151, 162, 167, 180, 180, 193, 199, 203, 218, 226, 238, 300, 312, 325, 345, 358, 361, 372, 373, 406, 410, 416, 420, 436, 438, 476, 486, 502, 507, 508, 517, 519, 527, 532, 550], "highest_longitudinal_frequency_at_gamma_cm-1": 575, "frequencies_at_zone_boundary_cm-1": {"q = (1, 0, 0)": [-28, 25, 58, 63, 67, 82, 87, 92, 97, 99, 101, 101, 118, 123, 135, 139, 143, 153, 157, 157, 166, 169, 179, 185, 194, 202, 205, 213, 220, 228, 300, 300, 334, 343, 372, 374, 376, 380, 388, 390, 394, 398, 444, 448, 482, 483, 485, 488, 521, 528, 548, 553, 554, 575], "q = (1/2, 1/2, 0)": [25, 36, 38, 62, 63, 71, 78, 96, 96, 98, 98, 104, 118, 121, 132, 139, 143, 147, 150, 160, 164, 172, 176, 186, 191, 198, 211, 213, 219, 228, 297, 311, 331, 343, 363, 364, 373, 383, 392, 394, 404, 423, 438, 452, 475, 487, 502, 505, 512, 516, 533, 536, 558, 570], "q = (0, 0, 1/2)": [32, 32, 38, 38, 67, 67, 85, 85, 96, 96, 113, 113, 121, 121, 130, 130, 139, 139, 151, 151, 169, 169, 189, 189, 201, 201, 216, 216, 226, 226, 302, 302, 339, 339, 362, 362, 371, 371, 404, 404, 424, 424, 446, 446, 482, 482, 505, 505, 513, 513, 522, 522, 543, 543], "q = (1, 0, 1/2)": [34, 34, 54, 54, 79, 79, 89, 89, 96, 96, 105, 105, 125, 125, 134, 134, 136, 136, 160, 160, 175, 175, 185, 185, 201, 201, 213, 213, 219, 219, 300, 300, 338, 338, 374, 374, 377, 377, 388, 388, 401, 401, 443, 443, 484, 484, 486, 486, 522, 522, 551, 551, 561, 561], "q = (1/2, 1/2, 1/2)": [42, 46, 49, 52, 58, 64, 68, 73, 85, 99, 115, 118, 123, 127, 129, 135, 141, 150, 151, 160, 179, 181, 182, 190, 196, 198, 205, 213, 218, 226, 303, 304, 339, 343, 360, 364, 372, 379, 391, 400, 404, 425, 439, 443, 479, 487, 499, 507, 508, 513, 531, 534, 551, 565]}, "dispersion_cm-1": {"(ζ, 0, 0)": {"ζ = 0": [0, 0, 0, 51, 55, 81, 84, 84, 101, 103, 105, 112, 117, 123, 125, 132, 141, 145, 151, 151, 166, 167, 180, 183, 193, 199, 203, 218, 226, 238, 300, 312, 325, 345, 358, 361, 372, 373, 406, 410, 416, 421, 438, 453, 476, 486, 507, 508, 513, 519, 527, 532, 548, 550], "ζ = 1/2*": [15, 38, 46, 51, 63, 75, 86, 90, 96, 100, 102, 106, 119, 122, 129, 130, 141, 148, 154, 157, 160, 176, 186, 187, 193, 198, 206, 214, 219, 226, 295, 311, 340, 340, 365, 366, 368, 376, 390, 399, 407, 421, 442, 451, 477, 487, 495, 501, 510, 529, 540, 543, 546, 565], "ζ = 1": [-28, 25, 58, 63, 67, 82, 87, 92, 97, 99, 101, 101, 118, 123, 135, 139, 143, 153, 157, 157, 166, 169, 179, 185, 194, 202, 205, 213, 220, 228, 300, 300, 334, 343, 372, 374, 376, 380, 388, 390, 394, 398, 444, 448, 482, 483, 485, 488, 521, 528, 548, 553, 554, 575]}, "(0, ζ, 0)": {"ζ = 0": [0, 0, 0, 51, 55, 79, 84, 87, 101, 103, 105, 112, 117, 122, 123, 132, 141, 145, 151, 151, 162, 167, 180, 180, 193, 199, 203, 218, 226, 238, 300, 312, 325, 345, 358, 361, 372, 373, 406, 410, 416, 420, 436, 444, 476, 486, 502, 508, 517, 518, 519, 527, 550, 575], "ζ = 1/2*": [14, 34, 52, 55, 71, 80, 82, 85, 90, 98, 98, 104, 110, 112, 133, 139, 146, 147, 153, 165, 165, 172, 174, 182, 197, 199, 206, 216, 218, 234, 302, 304, 333, 343, 362, 367, 370, 379, 395, 395, 408, 413, 443, 444, 479, 481, 492, 497, 514, 534, 538, 542, 549, 575], "ζ = 1": [-28, 25, 58, 63, 67, 82, 87, 92, 97, 99, 101, 101, 118, 123, 135, 139, 143, 153, 157, 157, 166, 169, 179, 185, 194, 202, 205, 213, 220, 228, 300, 300, 334, 343, 372, 374, 376, 380, 388, 390, 394, 398, 444, 448, 482, 483, 485, 488, 521, 528, 548, 553, 554, 575]}, "(0, 0, ζ)": {"ζ = 0": [0, 0, 0, 51, 55, 79, 84, 84, 101, 103, 105, 112, 117, 123, 123, 132, 141, 145, 151, 152, 167, 173, 180, 193, 199, 203, 216, 218, 226, 238, 300, 312, 328, 345, 358, 361, 372, 373, 406, 410, 416, 421, 438, 463, 476, 486, 502, 507, 508, 519, 523, 527, 532, 550], "ζ = 1/4*": [17, 19, 36, 45, 54, 77, 79, 87, 100, 100, 109, 113, 118, 123, 125, 134, 139, 145, 149, 150, 169, 170, 182, 195, 197, 205, 216, 216, 224, 234, 301, 308, 331, 345, 359, 362, 371, 373, 405, 406, 421, 423, 439, 457, 479, 485, 503, 507, 509, 517, 522, 524, 536, 548], "ζ = 1/2": [32, 32, 38, 38, 67, 67, 85, 85, 96, 96, 113, 113, 121, 121, 130, 130, 139, 139, 151, 151, 169, 169, 189, 189, 201, 201, 216, 216, 226, 226, 302, 302, 339, 339, 362, 362, 371, 371, 404, 404, 424, 424, 446, 446, 482, 482, 505, 505, 513, 513, 522, 522, 543, 543]}}, "density_of_states": {"bin_width_cm-1": 40, "percent_of_modes": [3, 9, 12, 12, 11, 8, 0, 4, 4, 10, 5, 4, 9, 7, 1], "percent_imaginary": 0.2}, "mean_frequency_cm-1": null, "zero_point_energy_meV_per_atom": null, "vibrational_entropy_J_per_K_mol_atoms": null, "isochoric_heat_capacity_J_per_K_mol_atoms": null}, "ground_state": {"method": "r²SCAN", "program": "our DFT code", "energy_above_hull_meV_per_atom": 112, "magnetic_order": "antiferromagnetic"}, "notes_on_the_results": {"notes": ["There are imaginary modes at 1 of the 6 wavevectors that were calculated. The lowest calculated mode is 28i cm⁻¹ at the zone-boundary point q = (1, 0, 0). It has 51% of its kinetic energy on Cu and 45% on F. F moves furthest. So the crystal would distort at 0 K, unless zero-point motion prevents it. Heat can make such a structure stable, which harmonic phonons can't show.", "The sums over the modes don't count as values, since they need every mode to be real. With every imaginary mode, which is 0.2% of all, taken as a real one of the same size, the sums over the zone give a mean frequency of 267 cm⁻¹, a zero-point energy of 49.6 meV per atom, and at 298 K an entropy of 27.1 and a heat capacity of 21.1 J/(K·mol of atoms). The lowest gap in the spectrum runs from 238 to 293 cm⁻¹.", "The forces are those of its calculated antiferromagnetic order at 0 K.", "The remaining notes are on the crystal's structure and ground state.", "Without a U, the gap in r²SCAN of a compound with moments on an open d shell can be several times too narrow."]}, "run_times": {"this_property": ["Our DFT code, r²SCAN single point, 125 runs (spin-polarised): from 43 s (18 atoms, 288 k-points) to 11 min (36 atoms, 144 k-points) on 16 vCPUs, summing to 9.2 h.", "Our DFT code, PBEsol+U single point, 4 runs (18 atoms, spin-polarised): from 12 s (3×3×3 k-mesh, light settings) to 34 s (40 k-points) on 4 vCPUs (Intel Xeon), summing to 79 s.", "Our DFT code, PBEsol+U single point, 2 runs (18 atoms, spin-polarised): 31 s (192 k-points) and 74 s (160 k-points) on 16 vCPUs.", "Our DFT code, PBEsol+U search for the lowest filling of the orbitals, 2 runs (18 atoms, 12 k-points, spin-polarised, light settings): 15 to 19 s each on 4 vCPUs (Intel Xeon).", "Our DFT code, PBEsol+U relaxation, 2 runs (18 atoms, 80 k-points, spin-polarised): 14 s (2 steps) and 95 s (11 steps) on 16 vCPUs.", "Our DFT code, PBEsol+U single point with band energies, 2 runs (18 atoms, 160 k-points, spin-polarised): 37 s (bands at 17 k-points) and 77 s (bands at 146 k-points) on 16 vCPUs (Intel Xeon).", "Our DFT code, PBEsol+U DFPT permittivity and Born charges with their ground state (18 atoms, 160 k-points, further k-points of its own for the field's response, spin-polarised): 3.2 min on 16 vCPUs (Intel Xeon).", "phonopy, phonon spectrum and thermal properties from given force constants (18 atoms): 8 s on 4 vCPUs (AMD EPYC).", "phonopy, phonon density of states from given force constants (18 atoms): 4 s on 4 vCPUs (AMD EPYC).", "phonopy, phonon dispersion from given force constants (18 atoms): 2 s on 4 vCPUs (AMD EPYC).", "Together these used 150 vCPU-hours."]}}